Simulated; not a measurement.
{"series": "Single impacts of Ar at 75 eV on bare faces of the class: layered, along the normal, aimed at a point 0.1 Å from the highest atom of the first element in the host's formula", "what_changes": "the material or face, and with it the cell", "about": "These values are gathered from the members' own records, and the series may have further members that aren't given here. A pair of members is compared in the methods that have both. The methods disagree on it if two put it in opposite orders, each by more than any stated margin, and it's otherwise too close to tell if one is within that margin. Signs are counted likewise. A percentage is null where the mean size is within the margin. Agreement between methods doesn't show that they're right.", "quantities": [{"quantity": "the share of its energy that the projectile takes away, in %", "methods_and_checks": ["Each value is from one trajectory of a neutral atom into a slab at rest, by Born–Oppenheimer dynamics in VASP in the functional that is named. It hasn't been checked against measurements. The periodic cells are small, which can change what leaves and the damage. Such cells were tested against much larger ones with Ar, on a learned potential. Where either cell lost an atom off its top, both lost as many in about 70%. The counts of broken bonds differed by 28% of their mean. Bonds are judged by distance."], "members": [{"member": "a free monolayer of h-BN", "note": "In r²SCAN: The Ar goes right through the slab, and keeps 8.33 eV (11.1% of its energy). Knocked out through the back: B. Once relaxed, the slab's remaining atoms are within 0.3 Å of their places, and no bond between them is broken or new. Its own record lists a doubt.", "r²SCAN": 11.1}, {"member": "a monolayer of MoS₂", "note": "In r²SCAN: The Ar is reflected, and keeps 11.44 eV (15.3% of its energy). Knocked out through the back: Mo. Once relaxed, atoms of the slab that have moved by over 1 Å: 1 S (it began level with the host's top). The furthest move is 1.65 Å. Bonds between its remaining atoms that are broken: none. New ones: 1 S–S (2.03 Å). Its own record lists a doubt.", "r²SCAN": 15.3}]}, {"quantity": "the greatest kinetic energy of any of the slab's atoms, in eV", "methods_and_checks": ["Each value is from one trajectory of a neutral atom into a slab at rest, by Born–Oppenheimer dynamics in VASP in the functional that is named. It hasn't been checked against measurements."], "members": [{"member": "a free monolayer of h-BN", "note": "Its own record lists a doubt.", "r²SCAN": 31.67}, {"member": "a monolayer of MoS₂", "note": "Its own record lists a doubt.", "r²SCAN": 41.29}]}, {"quantity": "the potential energy at the step with the greatest force on the projectile, in eV", "methods_and_checks": ["Single points in VASP on structures from one r²SCAN trajectory for each member, counted from the slab at rest and the projectile far away. All the methods share those structures, and what an impact leaves is partly chance, so their agreement doesn't make a jump between members a trend. No such energy has been checked against a measurement."], "members": [{"member": "a free monolayer of h-BN", "note": "Its own record lists a doubt.", "r²SCAN": 30.11, "r²SCAN+rVV10": 29.97, "PBEsol": 28.73, "RPBE": 30.38}, {"member": "a monolayer of MoS₂", "note": "Its own record lists a doubt.", "r²SCAN": 54.86, "r²SCAN+rVV10": 54.68, "PBEsol": 52.83, "RPBE": 55.25}], "agreement": {"margin": 0.2, "all methods": {"on_each_member's_sign": {"agree": 2, "disagree": 0}, "on_each_pair's_order": {"agree": 1, "disagree": 0}}, "r²SCAN+rVV10 against r²SCAN": {"on_each_member's_sign": {"agree": 2, "disagree": 0}, "on_each_pair's_order": {"agree": 1, "disagree": 0}, "mean_difference": -0.16, "mean_absolute_difference_as_percent_of_the_mean_size": 0.4, "mean_absolute_difference_in_changes_between_members_as_percent_of_their_mean_size": 0.2}, "PBEsol against r²SCAN": {"on_each_member's_sign": {"agree": 2, "disagree": 0}, "on_each_pair's_order": {"agree": 1, "disagree": 0}, "mean_difference": -1.71, "mean_absolute_difference_as_percent_of_the_mean_size": 4.0, "mean_absolute_difference_in_changes_between_members_as_percent_of_their_mean_size": 2.6}, "RPBE against r²SCAN": {"on_each_member's_sign": {"agree": 2, "disagree": 0}, "on_each_pair's_order": {"agree": 1, "disagree": 0}, "mean_difference": 0.33, "mean_absolute_difference_as_percent_of_the_mean_size": 0.8, "mean_absolute_difference_in_changes_between_members_as_percent_of_their_mean_size": 0.5}}}, {"quantity": "the lasting energy of the relaxed slab and of all that left it, in eV", "methods_and_checks": ["Single points in VASP on structures from one r²SCAN trajectory for each member, counted from the slab at rest and the projectile far away. All the methods share those structures, and what an impact leaves is partly chance, so their agreement doesn't make a jump between members a trend. No such energy has been checked against a measurement. The periodic cells are small, which can change what leaves and the damage. Such cells were tested against much larger ones with Ar, on a learned potential. Where either cell lost an atom off its top, both lost as many in about 70%. The counts of broken bonds differed by 28% of their mean. Bonds are judged by distance."], "members": [{"member": "a free monolayer of h-BN", "note": "One k-point couples the damage to its periodic images, so each method's value includes +0.00 eV, by which a shifted 2×2 mesh changes r²SCAN's on the same structures. Its own record lists a doubt.", "r²SCAN": 16.28, "r²SCAN+rVV10": 16.35, "PBEsol": 16.97, "RPBE": 15.6}, {"member": "a monolayer of MoS₂", "note": "One k-point couples the damage to its periodic images, so each method's value includes +0.03 eV, by which a shifted 2×2 mesh changes r²SCAN's on the same structures. Its own record lists a doubt.", "r²SCAN": 13.17, "r²SCAN+rVV10": 13.52, "PBEsol": 14.48, "RPBE": 12.71}], "agreement": {"margin": 0.3, "all methods": {"on_each_member's_sign": {"agree": 2, "disagree": 0}, "on_each_pair's_order": {"agree": 1, "disagree": 0}}, "r²SCAN+rVV10 against r²SCAN": {"on_each_member's_sign": {"agree": 2, "disagree": 0}, "on_each_pair's_order": {"agree": 1, "disagree": 0}, "mean_difference": 0.21, "mean_absolute_difference_as_percent_of_the_mean_size": 1.4, "mean_absolute_difference_in_changes_between_members_as_percent_of_their_mean_size": 9.0}, "PBEsol against r²SCAN": {"on_each_member's_sign": {"agree": 2, "disagree": 0}, "on_each_pair's_order": {"agree": 1, "disagree": 0}, "mean_difference": 1.0, "mean_absolute_difference_as_percent_of_the_mean_size": 6.8, "mean_absolute_difference_in_changes_between_members_as_percent_of_their_mean_size": 19.9}, "RPBE against r²SCAN": {"on_each_member's_sign": {"agree": 2, "disagree": 0}, "on_each_pair's_order": {"agree": 1, "disagree": 0}, "mean_difference": -0.57, "mean_absolute_difference_as_percent_of_the_mean_size": 3.9, "mean_absolute_difference_in_changes_between_members_as_percent_of_their_mean_size": 7.1}}}]}